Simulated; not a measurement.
{"conductor": "IrAl (CsCl type)", "space_group": "Pm-3m (221)", "shape": "a free-standing wire along [111]", "atoms_in_the_bare_cut's_repeat": "Al61Ir61", "nominal_diameter_nm_at_r²SCAN's_lattice": 2.0, "series": ["The wires of IrAl (CsCl type) along [111]"], "about": "The ballistic conductance counts the channels that are open along the current, with the atoms at rest. It's the most that this perfect periodic structure could pass, with ideal contacts, and isn't a resistivity: a real line conducts far less once it's longer than a mean free path, and roughness can scatter its surface's states most.", "method": "Plane-wave PAW DFT in VASP, in r²SCAN, PBEsol and RPBE, at 450 eV, with the datasets Al and Ir, about 11 Å of vacuum and no dipole correction. The structure is r²SCAN's, and in PBEsol and RPBE it's scaled evenly to that method's own bulk volume, without being relaxed again. The self-consistent run, which gives the work function, has a Gaussian smearing of 0.06 eV, and k-points that span 60 Å or more. In its fixed potential we took the bands and their slopes at 39 k-points in r²SCAN, on a mesh that is 3 times as fine near the Fermi level. Our own script then continued each level linearly across its cell of that mesh, found the chemical potential at 300 K, and averaged the number of open channels over the electrons' energies. The bulk's values are calculated likewise, along the same direction. The nominal diameter and cross-section are those of a cylinder that holds the conductor's atoms at the bulk's mean volume for an atom. The excess energy is at 0 K, over as much of the bulk crystal as its atoms make. 1 fΩ m² is 10⁻¹⁵ Ω m², and one quantum is 77.5 µS.", "structure_found_by": "Of the round cuts of about this diameter through the crystal, we took the one that breaks the fewest bonds for its girth and keeps near the formula, by a count of bonds and not by DFT. It keeps r²SCAN's bulk lattice along its axis, in the shortest repeat. PBEsol relaxed all its atoms, both as cut and from a shaken start with no symmetry. The shaken one ended no lower, to within 27 meV, so r²SCAN then relaxed the other. Longer repeats and other packings weren't searched, so it needn't be the lowest form, and a real wire might reconstruct or break up. r²SCAN's relaxation has 0.1 eV of smearing, and k-points that span 40 Å or more. With those it also tried a start with parallel moments and one with mixed signs. No moment of 0.1 μB stayed that lowers the cell by 3 meV, so the final runs start with no spin.", "tests": "Our sums gave free electrons' exact conductance within 1% in one, two and three dimensions, but they can miscount at a node or a small gap, usually upwards, unless the mesh there is very fine. Several metals' bulk conductances are within about 1% of those that a second code, our DFT code, gave by another method, and CoSi's and CuAl2's within 3%. A finer mesh moved most tested bulks' by at most about 1%. In six wires, of Cu, Ru, Mo, NiAl, CoSi and NbAs, a cutoff of 600 eV, 5 Å more vacuum or denser k-points in the self-consistent run moved r²SCAN's conductance by at most 1.3%, its excess energy by 0.2% and its work function by 0.09 eV (2%). Two other settings matter more. ", "lab_check": "The conductance hasn't been checked against measurements. The work functions missed our check, on 24 clean faces of ten elements, in films of 1.5 nm or more, against Derry, Kern and Worth's recommended values (as arXiv:1902.07811 quotes them). On average r²SCAN's were 0.28 eV (5.9%) off, PBEsol's 0.20 eV (4.2%) and RPBE's 0.41 eV (8.7%), mostly too low, where our mark was 5%. Their changes between faces were 38 to 43% off, against a mark of 35%, though about 89% had the right sign.", "results": {"r²SCAN": {"ballistic_conductance_along": {"[111]": {"in_quanta_of_2e2_over_h": 9.71, "per_area_of_the_cross_section_per_fOhm_m2": 0.238, "the_bulk's_per_fOhm_m2": 0.308, "over_the_bulk's": 0.774, "quanta_with_the_chemical_potential_shifted_by_eV": {"-0.2": 7.58, "-0.1": 8.07, "+0.1": 12.6, "+0.2": 15.4}, "conductivity_over_the_bulk's_if_all_states_had_one_lifetime": 0.373}}, "density_of_states_at_the_chemical_potential_per_eV_and_atom_of_the_conductor": 0.191, "the_bulk's_density_of_states": 0.181, "work_function_eV": 4.99, "excess_energy_eV_per_atom": 0.386, "excess_energy_per_nominal_surface_J_m2": 2.31}, "PBEsol": {"lengths_scaled_by": 0.9989, "ballistic_conductance_along": {"[111]": {"in_quanta_of_2e2_over_h": 9.43, "per_area_of_the_cross_section_per_fOhm_m2": 0.232, "the_bulk's_per_fOhm_m2": 0.325, "over_the_bulk's": 0.714, "quanta_with_the_chemical_potential_shifted_by_eV": {"-0.2": 8.04, "-0.1": 7.82, "+0.1": 12.6, "+0.2": 14.9}, "conductivity_over_the_bulk's_if_all_states_had_one_lifetime": 0.294}}, "density_of_states_at_the_chemical_potential_per_eV_and_atom_of_the_conductor": 0.257, "the_bulk's_density_of_states": 0.194, "work_function_eV": 5.0, "excess_energy_eV_per_atom": 0.394, "excess_energy_per_nominal_surface_J_m2": 2.36}, "RPBE": {"lengths_scaled_by": 1.0122, "ballistic_conductance_along": {"[111]": {"in_quanta_of_2e2_over_h": 9.39, "per_area_of_the_cross_section_per_fOhm_m2": 0.225, "the_bulk's_per_fOhm_m2": 0.325, "over_the_bulk's": 0.692, "quanta_with_the_chemical_potential_shifted_by_eV": {"-0.2": 8.52, "-0.1": 7.82, "+0.1": 12.7, "+0.2": 14.5}, "conductivity_over_the_bulk's_if_all_states_had_one_lifetime": 0.281}}, "density_of_states_at_the_chemical_potential_per_eV_and_atom_of_the_conductor": 0.278, "the_bulk's_density_of_states": 0.21, "work_function_eV": 4.81, "excess_energy_eV_per_atom": 0.324, "excess_energy_per_nominal_surface_J_m2": 1.89}}, "agreement_on_the_conductance_per_area": {"[111]": {"range_across_methods_as_percent_of_their_mean": 6, "it_is": "below the bulk's in every method"}}, "inside_the_wire": {"about": "In r²SCAN. The shares of the conductance along [111] weigh each state by its projections on the atoms' spheres, which favour d orbitals.", "a_bond_joins_atoms_of_the_ideal_cut_within_A": 3.11, "percent_of_the_bulk's_bonds_lost": 13, "mean_change_in_a_bond's_length_percent": -0.5, "widest_distance_across_between_nuclei_A": 19.2, "percent_of_atoms_that_lost_a_bond": 39, "percent_of_the_conductance_on_those": 60}, "structure_in_r²SCAN": {"repeat_A": [[5.1858, 0.0, 0.0]], "currents'_directions": {"[111]": [1.0, 0.0, 0.0]}, "atoms_A": [["Ir", 0.0, 7.65, 13.25], ["Al", 2.593, 7.65, 13.25], ["Ir", 3.453, 8.855, 15.337], ["Ir", 1.733, 6.445, 11.163], ["Al", 0.86, 8.865, 15.355], ["Al", 0.86, 8.865, 11.146], ["Ir", 1.733, 10.06, 13.25], ["Ir", 1.733, 6.445, 15.337], ["Ir", 3.453, 8.855, 11.163], ["Al", 4.326, 10.08, 13.25], ["Al", 4.326, 6.435, 11.146], ["Ir", 3.453, 5.24, 13.25], ["Al", 4.326, 6.435, 15.355], ["Al", 0.86, 5.22, 13.25], ["Ir", 0.0, 7.65, 17.433], ["Ir", 0.0, 7.65, 9.068], ["Ir", 0.0, 11.272, 15.341], ["Ir", 0.0, 4.028, 11.159], ["Al", 2.593, 11.301, 15.358], ["Al", 2.593, 7.65, 17.466], ["Al", 2.593, 7.65, 9.035], ["Ir", 0.0, 11.272, 11.159], ["Ir", 0.0, 4.028, 15.342], ["Al", 2.593, 11.301, 11.143], ["Al", 2.593, 3.999, 15.358], ["Al", 2.593, 3.999, 11.143], ["Ir", 1.699, 10.06, 17.425], ["Ir", 3.487, 5.24, 9.076], ["Ir", 3.487, 12.47, 13.25], ["Ir", 3.487, 5.24, 17.425], ["Ir", 1.699, 10.06, 9.076], ["Al", 4.292, 10.074, 17.449], ["Al", 0.894, 5.226, 17.449], ["Al", 4.292, 10.074, 9.052], ["Al", 0.894, 5.226, 9.052], ["Ir", 1.699, 2.83, 13.25], ["Al", 0.894, 12.498, 13.25], ["Al", 4.292, 2.802, 13.25], ["Ir", 3.43, 8.858, 19.511], ["Ir", 1.756, 6.442, 19.511], ["Ir", 1.756, 6.442, 6.99], ["Al", 0.841, 8.857, 19.586], ["Ir", 3.43, 12.468, 17.427], ["Ir", 3.43, 8.858, 6.99], ["Ir", 1.756, 2.832, 9.074], ["Al", 0.841, 12.533, 17.463], ["Al", 0.841, 8.857, 6.915], ["Al", 4.344, 6.443, 6.915], ["Ir", 1.756, 13.676, 15.334], ["Ir", 1.756, 2.832, 17.427], ["Al", 4.344, 6.443, 19.586], ["Al", 0.841, 12.533, 9.037], ["Ir", 1.756, 13.676, 11.166], ["Ir", 3.43, 12.468, 9.074], ["Ir", 3.43, 1.624, 15.334], ["Ir", 3.43, 1.624, 11.166], ["Al", 4.344, 13.74, 15.372], ["Al", 4.344, 13.74, 11.128], ["Al", 4.344, 2.767, 17.463], ["Al", 0.841, 1.56, 11.128], ["Al", 4.344, 2.767, 9.037], ["Al", 0.841, 1.56, 15.372], ["Ir", -0.058, 11.244, 19.476], ["Ir", 0.058, 4.056, 7.024], ["Al", 2.533, 11.283, 19.543], ["Ir", 0.059, 4.056, 19.476], ["Ir", -0.059, 11.244, 7.025], ["Al", 2.653, 4.017, 6.957], ["Ir", 0.059, 14.839, 13.25], ["Ir", -0.059, 0.461, 13.25], ["Al", 2.653, 4.017, 19.543], ["Al", 2.533, 11.283, 6.957], ["Al", 2.653, 14.917, 13.25], ["Al", 2.533, 0.383, 13.25], ["Ir", 0.0, 7.65, 21.583], ["Ir", 0.0, 7.65, 4.917], ["Al", 2.593, 7.65, 21.826], ["Al", 2.593, 7.65, 4.675], ["Ir", 0.0, 14.866, 17.417], ["Ir", 0.0, 0.434, 9.084], ["Al", 2.593, 15.077, 17.538], ["Al", 2.593, 0.223, 8.962], ["Ir", 0.0, 14.866, 9.084], ["Ir", 0.0, 0.434, 17.417], ["Al", 2.593, 15.077, 8.962], ["Al", 2.593, 0.223, 17.538], ["Ir", 1.688, 13.672, 19.479], ["Ir", 1.688, 10.034, 21.58], ["Ir", 3.498, 5.266, 21.58], ["Ir", 1.688, 10.034, 4.921], ["Ir", 3.498, 5.266, 4.921], ["Ir", 3.498, 1.628, 7.021], ["Al", 4.282, 13.859, 19.595], ["Al", 4.282, 10.04, 21.8], ["Al", 0.904, 5.26, 21.8], ["Al", 4.282, 10.04, 4.701], ["Al", 0.904, 5.26, 4.701], ["Al", 0.904, 1.441, 6.906], ["Ir", 3.498, 16.055, 15.35], ["Ir", 3.498, 16.055, 11.15], ["Ir", 1.688, 13.672, 7.021], ["Ir", 3.498, 1.628, 19.479], ["Ir", 1.688, -0.755, 15.35], ["Ir", 1.688, -0.755, 11.15], ["Al", 0.904, 16.249, 15.455], ["Al", 0.904, 16.249, 11.045], ["Al", 4.282, 13.859, 6.906], ["Al", 0.904, 1.441, 19.595], ["Al", 4.282, -0.949, 15.455], ["Al", 4.282, -0.949, 11.045], ["Ir", 3.461, 12.4, 21.478], ["Ir", 1.725, 2.9, 5.022], ["Al", 0.843, 12.461, 21.584], ["Al", 4.343, 2.839, 4.917], ["Ir", 1.725, 2.9, 21.478], ["Ir", 3.461, 12.4, 5.022], ["Al", 4.343, 2.839, 21.584], ["Al", 0.842, 12.461, 4.917], ["Ir", 1.725, 17.151, 13.25], ["Ir", 3.461, -1.851, 13.25], ["Al", 4.343, 17.273, 13.25], ["Al", 0.843, -1.973, 13.25]]}, "run_times": ["r²SCAN relaxation of a bulk crystal, in VASP, 2 runs (2 atoms): 14 to 30 s each on 16 vCPUs (AMD EPYC, Intel Xeon).", "r²SCAN bands of a bulk crystal, in VASP (2 atoms): 259 s on 16 vCPUs (AMD EPYC).", "PBEsol relaxation of a bulk crystal, in VASP, 2 runs (2 atoms): 6 to 9 s each on 16 vCPUs (AMD EPYC, Intel Xeon).", "PBEsol bands of a bulk crystal, in VASP (2 atoms): 107 s on 16 vCPUs (AMD EPYC).", "RPBE relaxation of a bulk crystal, in VASP, 2 runs (2 atoms): 5 to 11 s each on 16 vCPUs (Intel Xeon).", "RPBE bands of a bulk crystal, in VASP (2 atoms): 81 s on 16 vCPUs (AMD EPYC).", "PBEsol relaxation of a wire, in VASP, 2 runs (122 atoms): 11,837 to 16,017 s each on 32 vCPUs (AMD EPYC).", "r²SCAN relaxation of a wire, in VASP (122 atoms): 8,007 s on 32 vCPUs (AMD EPYC).", "r²SCAN single point of a wire, in VASP, 2 runs (122 atoms): 11,028 to 11,767 s each on 32 vCPUs (AMD EPYC).", "r²SCAN bands of a wire, in VASP (122 atoms): 40,878 s on 32 vCPUs (AMD EPYC).", "r²SCAN single point of a bulk crystal, in VASP (2 atoms): 53 s on 16 vCPUs (AMD EPYC).", "PBEsol bands of a wire, in VASP (122 atoms): 23,682 s on 32 vCPUs (AMD EPYC).", "PBEsol single point of a bulk crystal, in VASP (2 atoms): 33 s on 16 vCPUs (AMD EPYC).", "RPBE bands of a wire, in VASP (122 atoms): 15,912 s on 32 vCPUs (AMD EPYC).", "RPBE single point of a bulk crystal, in VASP (2 atoms): 32 s on 16 vCPUs (AMD EPYC)."]}